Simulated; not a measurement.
{"formula": "K3Gd(C2O4)3·3H2O", "space_group": "P-1", "property": "magnetic ground state among collinear orders", "method": {"name": "r²SCAN+rVV10", "program": "dft", "known_error": "On compounds whose moments are Gd's in our tests, it told rightly whether a magnet has a net moment or is an antiferromagnet in 74 of 88, and gave a net moment to 14 of the 68 antiferromagnets. Its competing phases and elements may have used any of our builds. Put on one zero, their energies agreed within 0.13 meV per atom in nine of ten, but about one magnetic run in fifty ended in another state."}, "notes": ["The moments are spins alone, and a site's is that within a sphere whose radius is about 0.4 of its atom's shortest bond.", "The gap in r²SCAN+rVV10 is typically 20 to 30% too narrow, by our tests."], "caution": "Some of these results are doubtful; see the notes after them.", "values": {"magnetic_order": "ferromagnetic", "kind_of_order_is_decided_in_this_method": false, "net_moment_μB_per_formula_unit": 7.0, "magnetisation_T": 0.22, "site_moments_μB": {"Gd": 6.9}, "list_of_orders": [{"order": "spins opposed in all of the Gd–Gd pairs at 6.27 Å, all at 7.51 Å and all at 8.41 Å", "energy_meV_per_magnetic_atom": -0.1}, {"order": "spins opposed in all of the Gd–Gd pairs at 6.27 Å, none at 7.51 Å and none at 8.41 Å", "energy_meV_per_magnetic_atom": 0.0}, {"order": "spins opposed in all of the Gd–Gd pairs at 6.27 Å, none at 7.51 Å and all at 8.41 Å", "energy_meV_per_magnetic_atom": 0.0}, {"order": "spins opposed in all of the Gd–Gd pairs at 6.27 Å, all at 7.51 Å and none at 8.41 Å", "energy_meV_per_magnetic_atom": 0.0}, {"order": "parallel spins", "energy_meV_per_magnetic_atom": 0}]}, "structure": {"cell": {"a": 8.377, "b": 9.208, "c": 9.579, "alpha": 98.32, "beta": 90.16, "gamma": 96.03}, "sites": [["K", "2i", 0.0449, 0.3136, 0.3892], ["K", "2i", 0.2932, 0.139, 0.1115], ["K", "2i", 0.3443, 0.7888, 0.3012], ["Gd", "2i", 0.2317, 0.3561, 0.7771], ["H", "2i", 0.1377, 0.857, 0.9731], ["H", "2i", 0.2707, 0.1044, 0.5332], ["H", "2i", 0.2705, 0.7604, 0.9955], ["H", "2i", 0.3751, 0.2415, 0.4987], ["H", "2i", 0.377, 1.0121, 0.7943], ["H", "2i", 0.4265, 0.8846, 0.6869], ["C", "2i", 0.0342, 0.4588, 0.0566], ["C", "2i", 0.0343, 0.9227, 0.322], ["C", "2i", 0.0703, 0.0238, 0.7906], ["C", "2i", 0.3248, 0.6143, 0.6002], ["C", "2i", 0.4706, 0.5772, 0.0002], ["C", "2i", 0.4928, 0.5789, 0.6493], ["O", "2i", -0.0018, 0.7906, 0.3433], ["O", "2i", 0.0126, 0.5087, 0.8194], ["O", "2i", 0.0263, 0.9039, 0.8311], ["O", "2i", 0.1304, 0.3668, 0.0162], ["O", "2i", 0.146, 0.0111, 0.3791], ["O", "2i", 0.1954, 0.1088, 0.8326], ["O", "2i", 0.2128, 0.5094, 0.5967], ["O", "2i", 0.2127, 0.838, 0.0456], ["O", "2i", 0.3091, 0.7389, 0.5703], ["O", "2i", 0.3375, 0.1912, 0.5791], ["O", "2i", 0.3497, 0.5846, 0.9254], ["O", "2i", 0.3891, 0.327, 0.3536], ["O", "2i", 0.4521, 0.3151, 0.9246], ["O", "2i", 0.47, 0.9636, 0.7607], ["O", "2i", 0.4942, 0.4548, 0.6894]], "relaxed_in": "r²SCAN+rVV10", "starting_structure": "a calculated one from the Materials Project"}, "ground_state": {"method": "r²SCAN+rVV10", "program": "dft", "energy_above_hull_meV_per_atom": 50}, "notes_on_the_results": {"notes": ["By their coarse meshes of k-points, the list's energies can be several meV off.", "The lowest orders that were compared lie within 1 meV per magnetic atom of each other, so in this method the crystal would order only below about 10 K, if at all, unless other pairs of spins couple more strongly.", "The magnetic order is undecided, since the lowest states are too close to rank with confidence. One of them has opposed spins and no net moment, and the values are for another.", "No state is clearly lower than this one, of those found from 16 collinear starts. The list's distances and energies, per Gd, are from rougher runs with fewer k-points, on the structure relaxed from parallel spins. With the full k-points, and relaxed only where that promised a gain, the best other state lies 0.1 meV per Gd lower. That is so slight that parallel spins are shown by convention. The list leaves out further states, from 0.0 up."]}}